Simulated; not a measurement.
{"film": "amorphous Ga–Zn oxide (Ga:Zn = 1:5)", "defect": "one H in an oxygen vacancy", "method": "Plane-wave PAW DFT in VASP 6.6.1, with the potentials In_d, Ga_d_GW, Zn, O and H, at 450 eV, in a periodic amorphous cell of about 72 metal atoms, made self-consistent at the one k-point (¼, ¼, ¼). Each run begins with a rough one in PBEsol, which in a charged cell gives a BRMIX warning, as it starts from neutral atoms. Every run is a single point at a structure that r²SCAN relaxed in our DFT code, in a cell that a learned potential had quenched. A defect's structure is a minimum from a search about one site. It needn't be the lowest there, nor its charge the stable one. The cell has one defect for about 100 O, and a uniform background cancels any charge. Its O are matched to the perfect film's by the least movement, which also names any vacant site, and a distance from the defect is from the nearest of that site and its H. r²SCAN and LAK are meta-GGAs, and HSE06 is a screened hybrid. A hyperfine coupling, as ESR or ENDOR sees it, is between the cell's one unpaired electron and a nucleus, with the atoms at rest, scalar relativity and no spin–orbit coupling. It has an isotropic (Fermi contact) part and a dipolar one, and its principal values include both. The core's polarisation is included for O, and left out for the metals. The nuclear g-factors are 5.586 for ¹H, −0.758 for ¹⁷O, 1.231 for ¹¹⁵In, 1.344 for ⁶⁹Ga and 0.350 for ⁶⁷Zn, from PySCF's table. An atom's spin is that within its own sphere, so the atoms' spins add up to less than one, and H's small sphere holds only about 37% of a neutral H atom's. The spread is the share of the atoms over which the spin lies, by the participation ratio of their spins' sizes. The pattern's standard deviation is that in field of all the ESR lines together, resolved splittings included, from the couplings of all the cell's In, Ga and H, taken as those isotopes, over all directions, at a g of 2 and in a much greater field. It isn't one line's width, and where one nucleus gives most of it, ESR may see separate lines. In, Ga and Zn count as bonded to O within 2.65, 2.35 and 2.5 Å, and to H within 2.45, 2.2 and 2.25, and H to O within 1.3.", "film's_making": "The film is modelled by 7 cubic, periodic and stoichiometric cells of 150 atoms, with no surface and no hydrogen of their own. A learned potential cooled each from a melt, at 30 K/ps from 1,900 to 700 K, at no pressure. Most compositions were cooled more slowly, but those like this one then tend to crystallise. 1 more of this film's cells was dropped for beginning to crystallise. r²SCAN relaxed the cells to zero pressure, though a cube keeps a shear stress of about 1 GPa, and aged them: it put a vacancy (neutral, and +2) or a proton at each O, or a hydride beside each metal atom, relaxed, undid that and relaxed again, and kept any form that was over 0.04 eV lower with no O–O or metal–metal bond. A wider search can still find lower ones. A sputtered or ALD film isn't made so, and its structure may differ.", "known_errors": "Such a form is almost never the stable one, and many sites have none. Of about 2,100, 99% lay over the mean of the two neighbouring charges in HSE06, and a neutral H atom by 1.7 to 3.2 eV. In eight small radicals in r²SCAN, each element's largest principal values were on average within 3% of those of PySCF with all electrons. In another, whose spin lies in a p orbital of O, r²SCAN's isotropic part there was 50% too large, and HSE06's 4%. At a Zn with spin in its d shell, the core's term that is left out can exceed the isotropic coupling. In six defects' cells in r²SCAN, four k-points moved the largest isotropic coupling by at most 3%, though in three the gap closed, so a larger cell, which wasn't tried, might not hold the electron so. LAK's and HSE06's values are at r²SCAN's structure, and would differ at their own. No second code has repeated a film.", "lab_check": "Against the largest principal values at ten nuclei, of interstitial Zn in ZnSe, H in CaF₂, muonium in MgO and the radicals ZnH, GaO and InO, HSE06's median miss was 5%, with eight within 30%, which passes our bars of 15% and three quarters. r²SCAN's was 5%, and LAK's 6%. But the only Ga and In among them, in GaO and InO, were 46 and 68% too small in HSE06, 30 and 44% in r²SCAN, and 10 and 12% in LAK. We found no measured coupling of a vacancy, or in a film.", "series": "Hyperfine couplings: single H atoms in oxygen vacancies in amorphous Ga–Zn oxide (Ga:Zn = 1:5)", "cell": {"name": "cell 7, site 113", "atoms_with_no_defect": "Ga12 Zn60 O78", "side_Å": 12.29, "film's_density_g/cm³": 5.27}, "charge": "0", "hydrogen_is": "H on metal", "metals_about_the_vacant_site_in_the_perfect_film": "Zn5", "atoms_within_4_Å_of_the_defect_or_described_below,_by_their_numbers_in_this_cell,_xyz_in_Å": "the vacant site: -0.64 0.17 0.70; H 149: 0.00 0.00 0.00; Zn 70: 0.18 1.30 -1.02; Zn 39: -0.84 -1.05 -1.06; Zn 27: -2.50 0.92 0.40; Zn 54: 0.10 -1.86 1.70; Zn 24: -1.28 0.95 2.92; O 86: -1.37 2.38 -0.48; Zn 49: 2.53 0.24 0.74; O 126: 2.03 1.68 -0.55; O 105: -0.96 -2.52 0.20; O 116: -2.55 -0.04 -1.34; O 79: 0.54 -1.61 -2.32; O 107: -0.95 -0.99 3.32; O 113: 1.90 -1.18 1.97; Zn 12: -0.42 3.30 0.96; O 119: -0.10 2.54 2.77; O 94: 0.57 1.43 -2.92; Zn 46: 2.31 -2.05 -1.66; O 93: 3.34 -1.11 -0.33; O 131: -4.24 1.44 1.01; Zn 55: 0.77 -0.30 -3.81; Zn 18: 2.49 1.94 -2.42; Ga 5: -0.12 -2.24 4.47; Zn 20: -3.01 2.37 5.57", "about_this_form": ["A wider search in r²SCAN has since found a lower form at this site and charge.", "In r²SCAN this form's highest filled level lies over the conduction edge or within 0.3 eV of it, so in a larger cell the band may take its electrons.", "The perfect film here is a lower form of the cell, to which the search for this defect led."], "electrons": "one more than O²⁻, OH⁻, H⁻ and H₂ need", "spin's_spread": {"r²SCAN": 0.065, "LAK": 0.06, "HSE06": 0.049}, "atom_with_the_most_spin_in_its_sphere": {"r²SCAN": "Zn 27", "LAK": "Zn 27", "HSE06": "Zn 27"}, "nuclei,_which_are_any_H_and_the_atoms_with_the_most_spin_or_contact_density": [{"nucleus": "¹H of atom 149", "neighbours_(and_how_many_O_each_metal_has)": "Zn at 1.66 Å (3 O), Zn at 1.72 Å (3 O); nearest O at 2.69 and 2.71 Å", "spin_in_s,_p_and_d": {"r²SCAN": "0.013 0.001 0.000", "LAK": "0.012 0.001 0.000", "HSE06": "0.011 0.001 0.000"}, "isotropic_coupling_MHz": {"r²SCAN": 51.8, "LAK": 48.5, "HSE06": 41.7}, "principal_values_MHz": {"r²SCAN": [48.8, 49.2, 57.3], "LAK": [45.4, 45.9, 54.3], "HSE06": [38.1, 38.6, 48.5]}}, {"nucleus": "⁶⁷Zn of atom 27", "neighbours": "O at 1.91, 1.98 and 2.05 Å; nearest metal Zn at 2.81 Å", "from_the_defect_Å": 2.03, "in_the_perfect_film": "O at 1.87, 1.98, 2.00 and 2.06 Å; nearest metal Zn at 2.80 Å", "moved_from_there_Å": 0.13, "spin_in_s,_p_and_d": {"r²SCAN": "0.072 0.055 0.006", "LAK": "0.077 0.060 0.004", "HSE06": "0.079 0.058 0.007"}, "isotropic_coupling_MHz": {"r²SCAN": 331, "LAK": 342, "HSE06": 351}, "principal_values_MHz": {"r²SCAN": [319, 323, 350], "LAK": [329, 333, 363], "HSE06": [339, 343, 372]}}, {"nucleus": "⁶⁷Zn of atom 24", "neighbours": "O at 1.93, 1.99 and 2.01 Å; nearest metal Zn at 2.81 Å", "from_the_defect_Å": 2.44, "in_the_perfect_film": "O at 1.95, 1.95, 1.96 and 2.38 Å; nearest metal Zn at 3.02 Å", "moved_from_there_Å": 0.25, "spin_in_s,_p_and_d": {"r²SCAN": "0.049 0.040 0.014", "LAK": "0.049 0.043 0.013", "HSE06": "0.055 0.044 0.013"}, "isotropic_coupling_MHz": {"r²SCAN": 226, "LAK": 216, "HSE06": 241}, "principal_values_MHz": {"r²SCAN": [216, 218, 243], "LAK": [205, 208, 235], "HSE06": [230, 233, 259]}}, {"nucleus": "¹⁷O of atom 131", "neighbours_(and_how_many_O_each_metal_has)": "Zn at 1.91 Å (3 O), Zn at 2.01 Å (4 O), Zn at 2.05 Å (4 O), Zn at 2.08 Å (4 O)", "from_the_defect_Å": 3.82, "in_the_perfect_film": "Zn at 1.87 Å (4 O), Zn at 2.01 Å (4 O), Zn at 2.06 Å (4 O), Zn at 2.07 Å (4 O)", "moved_from_there_Å": 0.13, "spin_in_s,_p_and_d": {"r²SCAN": "0.005 0.051 0.000", "LAK": "0.005 0.054 0.000", "HSE06": "0.006 0.049 0.000"}, "isotropic_coupling_MHz": {"r²SCAN": -48.1, "LAK": -49.8, "HSE06": -49.7}, "principal_values_MHz": {"r²SCAN": [-37.8, -38.1, -68.4], "LAK": [-39.7, -40.0, -69.7], "HSE06": [-39.3, -39.8, -69.9]}}, {"nucleus": "¹⁷O of atom 119", "neighbours_(and_how_many_O_each_metal_has)": "Zn at 1.96 Å (4 O), Zn at 1.98 Å (4 O), Zn at 1.99 Å (3 O), Zn at 2.09 Å (4 O)", "from_the_defect_Å": 3.19, "in_the_perfect_film": "Zn at 1.95 Å (4 O), Zn at 1.97 Å (4 O), Zn at 1.99 Å (4 O), Zn at 2.09 Å (4 O)", "moved_from_there_Å": 0.09, "spin_in_s,_p_and_d": {"r²SCAN": "0.005 0.026 0.000", "LAK": "0.005 0.030 0.000", "HSE06": "0.005 0.025 0.000"}, "isotropic_coupling_MHz": {"r²SCAN": -43.4, "LAK": -42.3, "HSE06": -44.9}, "principal_values_MHz": {"r²SCAN": [-38.0, -38.2, -54.0], "LAK": [-36.8, -36.9, -53.3], "HSE06": [-39.4, -39.6, -55.6]}}, {"nucleus": "⁶⁹Ga of atom 5", "neighbours": "O at 1.78, 1.89, 1.89 and 1.90 Å; nearest metal Zn at 2.79 Å", "from_the_defect_Å": 4.5, "in_the_perfect_film": "O at 1.78, 1.87, 1.87 and 1.90 Å; nearest metal Zn at 2.79 Å", "moved_from_there_Å": 0.08, "spin_in_s,_p_and_d": {"r²SCAN": "0.008 0.007 0.000", "LAK": "0.007 0.007 0.000", "HSE06": "0.007 0.007 0.000"}, "isotropic_coupling_MHz": {"r²SCAN": 161, "LAK": 146, "HSE06": 141}, "principal_values_MHz": {"r²SCAN": [157, 157, 169], "LAK": [142, 142, 155], "HSE06": [137, 137, 149]}}, {"nucleus": "⁶⁷Zn of atom 20", "neighbours": "O at 1.90, 1.94, 2.04 and 2.16 Å; nearest metal Zn at 3.15 Å", "from_the_defect_Å": 5.84, "in_the_perfect_film": "O at 1.91, 1.94, 2.04 and 2.18 Å; nearest metal Zn at 3.08 Å", "moved_from_there_Å": 0.11, "spin_in_s,_p_and_d": {"r²SCAN": "0.005 0.002 0.001", "LAK": "0.005 0.002 0.001", "HSE06": "0.005 0.002 0.001"}, "isotropic_coupling_MHz": {"r²SCAN": 23.8, "LAK": 20.5, "HSE06": 19.9}, "principal_values_MHz": {"r²SCAN": [23.1, 23.4, 24.8], "LAK": [19.8, 20.1, 21.6], "HSE06": [19.3, 19.5, 20.9]}}], "ESR_pattern's_standard_deviation_mT": {"whole": {"r²SCAN": 6.7, "LAK": 6.1, "HSE06": 5.8}, "without_the_nucleus_that_adds_most": {"r²SCAN": 2.0, "LAK": 1.7, "HSE06": 1.5}}, "run_times": ["r²SCAN single point with spin, and hyperfine couplings, in VASP (150 atoms): 1,365 s on 16 vCPUs (AMD EPYC).", "LAK single point with spin, and hyperfine couplings, in VASP (150 atoms): 1,411 s on 16 vCPUs (Intel Xeon).", "HSE06 single point with spin, and hyperfine couplings, in VASP (150 atoms): 2,059 s on 32 vCPUs (Intel Xeon)."]}